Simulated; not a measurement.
{"formula": "C16H12N2NiO5", "space_group": "P-1", "property": "orbital make-up of the electronic states", "method": {"name": "r²SCAN+rVV10, with Löwdin's projections of the states", "program": "our DFT code", "known_error": "In our tests on 61 crystals, our DFT code and VASP agreed within 0.05 eV on a centre and 1 point on a share nine times in ten, but another choice of orbitals often changes a share by 10 to 60% of itself, and typically moves a centre by 0.1 eV, or by 0.3 for an early metal's d and 0.7 for a metal's p."}, "notes": ["Our DFT code projects the states on free atoms' orbitals, made orthogonal by Löwdin's method, and our own script averages over energy, so counts and shares are approximate.", "A shell's centre is the mean energy of the middle 80% of its filled states, over all its element's atoms, and its marks are the means around their 10% and 90% points. Its count includes its share of the bonds, so a formally empty shell has one too.", "What a shell has below the lowest energy that is counted, as in the 2s bands of N, O and F, is left out, so its count can be short.", "Energies are from the valence-band top, and states are counted down to −12 eV. A shell may have gaps between its marks, so its centre is a mean and needn't be a level. Weight in a distant band can pull a mark far out, and the centre too.", "The shares of the highest filled and the lowest empty state are means over any states that are degenerate with them. Those within 0.3 eV can differ, since a flatter band nearby can outweigh that state.", "The rest of the states lies in shells that aren't named, such as most elements' outer s, or in no orbital, as between the atoms. Most metals' empty p shells aren't projected on, so their neighbours' counts and shares take in part of that weight.", "The remaining notes are on the crystal's structure and ground state.", "Without a U, the gap in r²SCAN+rVV10 of a compound with moments on an open d shell can be several times too narrow.", "r²SCAN+rVV10 can choose the wrong magnetic order, or give one to a crystal that really has none."], "caution": "The crystal's structure or ground state is in some doubt; see the notes after the results.", "structure": {"cell": {"a": 7.72, "b": 9.632, "c": 11.163, "alpha": 69.11, "beta": 70.83, "gamma": 91.36}, "sites": [["N", "2i", 0.0239, 0.184, 0.0713], ["N", "2i", 0.1465, 0.9531, 0.6577], ["H", "2i", 0.0155, 0.5672, 0.7372], ["H", "2i", 0.0404, 0.3363, 0.449], ["H", "2i", 0.0632, 0.3606, 0.8894], ["H", "2i", 0.1148, 0.4463, 0.1123], ["H", "2i", 0.1961, 0.6665, 0.3321], ["H", "2i", 0.281, 0.208, 0.3345], ["H", "2i", 0.3073, 0.2644, 0.7473], ["H", "2i", 0.3396, 0.9611, 0.4773], ["H", "2i", 0.3602, 0.7975, 0.0807], ["H", "2i", 0.4017, 0.0174, 0.8607], ["H", "2i", 0.3748, 0.3704, 0.5051], ["H", "2i", 0.3796, 0.3512, 0.0349], ["Ni", "2i", 0.1638, 0.7502, 0.7892], ["C", "2i", 0.0268, 0.8389, 0.3505], ["C", "2i", 0.0168, 0.0216, 0.7206], ["C", "2i", 0.0761, 0.0528, 0.1342], ["C", "2i", 0.0707, 0.2291, 0.5069], ["C", "2i", 0.1071, 0.2558, 0.9366], ["C", "2i", 0.1653, 0.7745, 0.2757], ["C", "2i", 0.2131, 0.9875, 0.0626], ["C", "2i", 0.2024, 0.1585, 0.4438], ["C", "2i", 0.2369, 0.0201, 0.5231], ["C", "2i", 0.255, 0.8462, 0.1375], ["C", "2i", 0.2461, 0.2005, 0.857], ["C", "2i", 0.2986, 0.0658, 0.9195], ["C", "2i", 0.3231, 0.5906, 0.6053], ["C", "2i", 0.37, 0.647, 0.9136], ["C", "2i", 0.4977, 0.5572, 0.5206], ["C", "2i", 0.4941, 0.4252, 0.0276], ["O", "2i", 0.0568, 0.3757, 0.2085], ["O", "2i", 0.1709, 0.51, 0.6386], ["O", "2i", 0.2179, 0.5683, 0.9378], ["O", "2i", 0.345, 0.7012, 0.6386], ["O", "2i", 0.4064, 0.7849, 0.8375]], "relaxed_in": "r²SCAN+rVV10", "starting_structure": "a measured one from the Crystallography Open Database"}, "values": {"filled_shells": {"N 2p": {"electrons_per_atom": 3.5, "centre_eV": -5.13, "lower_mark_eV": -9.6, "upper_mark_eV": -1.9}, "H 1s": {"electrons_per_atom": 0.6, "centre_eV": -6.46, "lower_mark_eV": -9.6, "upper_mark_eV": -3.8}, "Ni 3d": {"electrons_per_atom": 8.3, "centre_eV": -1.49, "lower_mark_eV": -4.4, "upper_mark_eV": -0.4}, "C 2p": {"electrons_per_atom": 2.6, "centre_eV": -5.47, "lower_mark_eV": -9.5, "upper_mark_eV": -1.9}, "O 2p": {"electrons_per_atom": 4.8, "centre_eV": -3.96, "lower_mark_eV": -7.8, "upper_mark_eV": -1.2}}, "shares_within_0.3_eV_of_the_valence_band_top_percent": {"Ni 3d": 40, "O 2p": 27, "N 2p": 17, "C 2p": 7, "H 1s": 2, "the rest": 8}, "shares_within_0.3_eV_of_the_conduction_band_bottom_percent": {"C 2p": 70, "O 2p": 13, "N 2p": 12, "Ni 3d": 1, "the rest": 4}, "shares_of_the_highest_filled_state_percent": {"Ni 3d": 40, "O 2p": 28, "N 2p": 17, "C 2p": 7, "H 1s": 1, "the rest": 7}, "shares_of_the_lowest_empty_state_percent": {"C 2p": 70, "N 2p": 13, "O 2p": 10, "Ni 3d": 2, "the rest": 4}}, "ground_state": {"method": "r²SCAN+rVV10", "program": "our DFT code", "energy_above_hull_meV_per_atom": 184, "magnetic_order": "antiferromagnetic", "kind_of_order_is_decided_in_this_method": false}, "notes_on_the_results": {"notes": ["The remaining notes are on the crystal's structure and ground state.", "Its volume ends 6% smaller than in the measured structure from which it began. The calculation leaves out thermal and zero-point expansion.", "The magnetic order is undecided, since the lowest states are too close to rank with confidence.", "The gap depends on the order: in r²SCAN+rVV10 and on the same k-points, another state, with a net moment of 2.0 μB per formula unit, has a gap that is 0.08 eV narrower."]}, "run_times": {"this_property": ["Our DFT code, r²SCAN+rVV10 single point with density of states (72 atoms, 36 k-points, 336-point k-mesh for the density of states, spin-polarised): 17 min on 16 vCPUs (AMD EPYC)."]}}